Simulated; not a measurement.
{"series": "The residual resistivity of metals with Sn on sites of the host, about 6 for each 100 of all the crystal's sites", "what_changes": "the host", "about": "These values are gathered from the members' own records, and the series may have further members that aren't given here. A pair of members is compared in the methods that have both. The methods disagree on it if two put it in opposite orders, each by more than any stated margin, and it's otherwise too close to tell if one is within that margin. Signs are counted likewise. A percentage is null where the mean size is within the margin. Agreement between methods doesn't show that they're right.", "quantities": [{"quantity": "the residual resistivity, in µΩ·cm", "methods_and_checks": ["The Kubo–Greenwood formula on plane-wave DFT in VASP, with our own extrapolation from an added scattering rate η to none, in three random supercells of about 200 sites, with their atoms at rest after relaxations by a learned potential and then PBEsol. The cells' scatter leaves a value unsure by several per cent or more, in all the methods alike, so close members' order is unsure. We didn't calculate whether a crystal would hold so much disorder. We compared about 680 of our results with about 3 defects for each 100 sites, in PBEsol, with the dilute limit by another method and program, which they needn't match exactly. In hosts with ample carriers, about 530 defects with no spin gave a median of 0.99 times that limit, with four fifths between 0.78 and 1.22 times, and all between 0.3 and 2.5. Another 70 weak scatterers, whose limit is under 5 µΩ·cm, gave 0.8 to 2.3 times, and 34 that were run with spin 0.2 to 1.9. In semimetals and other hosts with few carriers, 46 gave 0.1 to 3.3 times. That leaves out the cases that we call unresolved and ten whose guests lay in another place, and no larger amount was compared. The functionals share these errors, so their spread is no bound on them. This method narrowly passed its lab check on crystals. r²SCAN (or PBEsol, for three with moments) was off by a factor of 1.32 on average, where our limit for passing is 1.35, against the measured residual resistivities of 21 crystals with 2 to 26% of vacancies or solutes. It gave 0.6 to 1.3 times the measured value, but 3.5 times for one nitride whose perfect crystal is unstable. It put in the right order all ten pairs that differ only in amount, and whose measured values differ by over 20%. None had interstitials or exchanged atoms, and none was of NiAl, TiN, Ru, Mo, Rh or Ir."], "members": [{"member": "Al (fcc), with 5.8 for each 100 of all its sites", "r²SCAN": 2.2, "PBEsol": 2.1, "LDA": 2.1}, {"member": "Ir (fcc), with 5.8 for each 100 of all its sites", "r²SCAN": 26.5, "PBEsol": 26.3, "LDA": 26.0}, {"member": "Mo (bcc), with 6.0 for each 100 of all its sites", "r²SCAN": 48.8, "PBEsol": 47.1, "LDA": 46.7}, {"member": "Rh (fcc), with 5.8 for each 100 of all its sites", "r²SCAN": 21.0, "PBEsol": 21.1, "LDA": 21.0}, {"member": "Ru (hcp), with 6.2 for each 100 of all its sites", "r²SCAN": 53.2, "PBEsol": 53.5, "LDA": 52.7}, {"member": "Ta (bcc), with 6.0 for each 100 of all its sites", "r²SCAN": 42.7, "PBEsol": 40.6, "LDA": 39.6}, {"member": "W (bcc), with 6.0 for each 100 of all its sites", "note": "Spin–orbit coupling, which these values lack, raised the resistivity of a lone defect of their sort by 48% in our other runs.", "r²SCAN": 83.3, "PBEsol": 73.0, "LDA": 67.0}], "agreement": {"margin": 2.0, "all methods": {"on_each_member's_sign": {"agree": 7, "disagree": 0}, "on_each_pair's_order": {"agree": 21, "disagree": 0}}, "PBEsol against r²SCAN": {"on_each_member's_sign": {"agree": 7, "disagree": 0}, "on_each_pair's_order": {"agree": 21, "disagree": 0}, "mean_difference": -2.0, "mean_absolute_difference_as_percent_of_the_mean_size": 5.3, "mean_absolute_difference_in_changes_between_members_as_percent_of_their_mean_size": 11.5}, "LDA against r²SCAN": {"on_each_member's_sign": {"agree": 7, "disagree": 0}, "on_each_pair's_order": {"agree": 21, "disagree": 0}, "mean_difference": -3.23, "mean_absolute_difference_as_percent_of_the_mean_size": 8.1, "mean_absolute_difference_in_changes_between_members_as_percent_of_their_mean_size": 17.1}}}]}